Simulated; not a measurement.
{"formula": "BiAuF8", "space_group": "P2_1/m", "property": "band gap", "method": {"name": "HSE06, without phonons or spin–orbit coupling, but for the values that name the coupling", "program": "dft", "known_error": "In our one test on a compound with trivalent Cu, Ag or Au, the mixed-valent AgO, HSE06's gap was a few tenths of an eV narrower than the measured one, though it often overstates other metals' gaps between d levels."}, "notes": ["If this gap lies between the filled and the empty d levels of Au, excitations within that shell can absorb light far below it.", "HSE06's band edges were sought on its k-mesh, at points where the ground state's bands lie at or near their edges, and where its own levels pointed to a narrower gap. So a place that symmetry doesn't fix is usually taken from those bands, and is only rough.", "The change that spin–orbit coupling makes to the gap is from HSE06 made self-consistent with it.", "Coordinates of k are in the reciprocal axes of the conventional cell."], "structure": {"cell": {"a": 6.25, "b": 6.567, "c": 7.088, "beta": 105.66}, "sites": [["Bi", "2e", 0.0785, 0.25, 0.4196], ["Au", "2e", 0.6973, 0.25, 0.8078], ["F", "2e", 0.4404, 0.25, 0.8982], ["F", "2e", 0.5081, 0.25, 0.5467], ["F", "2e", 0.8863, 0.25, 0.0713], ["F", "2e", 0.9712, 0.25, 0.7278], ["F", "4f", 0.1977, 0.5326, 0.6037], ["F", "4f", 0.2958, 0.0412, 0.1957]], "relaxed_in": "r²SCAN+rVV10", "starting_structure": "a guess, made by putting other elements into another crystal's structure, and relaxing or resizing it with learned potentials"}, "values": {"band_gap_eV": 2.67, "gap_type": "indirect", "valence_top_at": "zone-boundary point k = (0.5, 0, 0)", "conduction_bottom_at": "near k = (0.08, 0, −0.39)", "least_direct_gap_eV": 2.7, "least_direct_gap_at": "near k = (0.43, 0, 0.17)", "band_gap_with_spin_orbit_eV": 2.74, "gap_type_with_spin_orbit": "indirect, but nearly direct", "least_direct_gap_with_spin_orbit_eV": 2.76}, "ground_state": {"method": "r²SCAN+rVV10", "program": "dft", "energy_above_hull_meV_per_atom": 0, "band_gap_eV": 1.74, "band_gap_with_spin_orbit_eV": 1.8, "magnetic_order": "none"}, "notes_on_the_results": {"notes": ["In hindsight, the test on AgO probably shows no error of HSE06's."]}, "run_times": {"this_property": ["HSE06 single point with band energies, 2 runs (20 atoms): 24 s (18 k-points, bands at 4 k-points) and 36 s (36 k-points, bands at 10 k-points) on 16 vCPUs (AMD EPYC).", "HSE06+SOC single point with band energies (20 atoms, 18 k-points, bands at 4 k-points): 2.0 min on 32 vCPUs (AMD EPYC).", "Together these used 79 vCPU-minutes."]}}